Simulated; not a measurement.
{"step": "MoCl4* → MoCl3* + Cl*", "covered_by": "C2H5*, 4 in the cell, or 3.6 a nm²", "face": "Mo(110)", "about": "Part of a network of reactions for the thermal atomic layer deposition of Mo on itself. The slab was cut from the crystal at rev-vdW-DF2's lattice (a = 3.149 Å), and is 6.7 Å thick, with its lowest 50% of atoms held. In rev-vdW-DF2's tests of this slab with Cl, CO and an adatom, a finer k-mesh than the energies' moved an energy of adsorption by up to 0.03 eV (1.5%), a wider cell (where the site was the same) by 0.02 eV (0.8%), and more held layers by 0.02 eV (0.9%), where the percentages are of those energies' mean size. ", "method": "Plane-wave PAW DFT in our DFT code. rev-vdW-DF2 made the structures and vibrations, from starts that learned potentials proposed, and r²SCAN+rVV10, optB88-vdW and RPBE are single points on those structures. optB88-vdW is close kin to rev-vdW-DF2, so their agreement shows little. RPBE has no dispersion, so it binds large fragments too weakly, to the slab and to each other. A star marks what is adsorbed. Energies are electronic, with no zero-point energy unless they say so. PET-MAD ran with D3 dispersion. The slab is Mo64, with its lowest 32 atoms held, in a cell of 1.12 nm² by 25 Å, with a dipole correction. Its k-mesh is 2×2 shifted for structures and 3×3 for energies, which are extrapolated from a Gaussian smearing of 0.2 eV. Each energy had a search for lower electronic states. rev-vdW-DF2's also tested for a magnet, and the other methods have spin only where it found one. In a bond or a structure the slab's atoms are marked (s) and the layer's (l), and z is from the slab's highest atom under the layer alone. Atoms count as bonded within 1.22 times the sum of their covalent radii plus 0.1 Å, and hollows of different stacking aren't told apart. Wavenumbers are with the slab held still, so by the reduced mass the stretch of a bond to one of its atoms is too low, by up to about half where that atom is much the lighter. The layer is held still too, so the stretch of a heavy atom's bond to one of its light atoms can be several times too low. The layer's copies are spectators, and whatever the equation names is added to them. Every structure has that same count, which stay whole on the slab but are arranged anew, and its energy is taken against the layer alone, as its own search arranged it, which needn't be the lowest way. What is added can squeeze the spectators into the rest of a small cell, which can cost more than on a wide face at this coverage. Only a metal atom that is added, bare or in a complex, may bond to spectators, and not if one of its ligands is their like. Any other bond to one counts as another species, and so as another step. Whether such a layer would form, or last at a process's temperature, isn't tested here. Each reactant and product is at its lowest found, in a cell of its own with the whole layer. But MoCl4* was sought by landing the free molecule, so a lower form may lie behind a barrier. A path may pass through such a form, and the values still count from the given one.", "the_layer_alone_in_rev-vdW-DF2": {"copies_by_their_bonds": {"C to 1 Mo; C to 3 Mo; H to 1 Mo (×3)": 4}}, "search": "The learned potential PET-MAD began 18 scans and 40 guesses with the bonds half made, tried tops in 64 further arrangements of the spectators, and refined the lowest. DFT tried 3 of its lowest paths, and a lower one may exist. Moves between sites, of the spectators too, are taken to be faster than the step.", "known_errors": ["Against 15 barriers of small molecules on Ru, Rh, Ir and NiAl, derived from measurements (three are those of functionals that match molecular beams, one of them RPBE), the mean absolute error was 0.41 eV (46% of the mean size) in rev-vdW-DF2, 0.50 (55%) in r²SCAN+rVV10, 0.35 (39%) in optB88-vdW and 0.16 (18%) in RPBE. On average rev-vdW-DF2 put the 7 from the gas 0.56 eV (77%) too low, the 5 splittings on the surface 0.29 eV (31%) too low and the 3 recombinations 0.28 eV (22%) too high. In rev-vdW-DF2, 29 differences between them of over 0.2 eV (0.87 on average) were 58% off, and 86% had the right sign. So rev-vdW-DF2 missed our pass mark (0.2 eV and 25%, with differences under 50% off and 85% right in sign). RPBE met it. Trends between faces are barely tested. No measured case had a halogen, a precursor or a large ligand, or was on Mo or a silicide.", "In all 26 whole reactions that were checked against tabulated enthalpies (of metal halides, carbonyls and RuO₄), all four methods put the way from the gaseous precursor to the film too far uphill, by a mean 1.6 to 1.9 eV a molecule (47% to 57% of the mean size). Their spread doesn't show this error, and how it's shared among the steps is unknown.", "That check is of clean faces. Among spectators only two values were checked, water's binding among O on Ru and CO's barrier to burning among O on Rh (with 0.44 of a layer, against the measured 0.5), and the mean absolute error was 0.18 eV (20% of the mean size) in rev-vdW-DF2, 0.33 (37%) in r²SCAN+rVV10, 0.18 (21%) in optB88-vdW and 0.27 (30%) in RPBE. These are too few for a pass.", "A lower arrangement may exist. A fragment that is no step's reactant has seldom had such a start.", "Of 161 random states and tops on covered faces, a search twice as long from another seed found one lower by over 0.1 eV for 29 (18%), by 1.12 eV at most, and only a higher one for 25. It found one for 1 of the 2 that had none.", "In 14 random cases with no spin in the narrower cells, VASP's r²SCAN+rVV10 gave the saddles' heights over their two ends within 0.008 eV of this program's on average (1.0% of their mean size), and 0.04 eV at worst."], "outcome": "The top is a saddle that was converged on DFT's forces, with a negative curvature along its mode. DFT relaxations from its two sides gave the structures before and after it. Those could stop at 0.05 eV/Å, so either may be a shelf and no true minimum.", "top_above_the_reactants_eV": {"covered": {"rev-vdW-DF2": 0.21, "r²SCAN+rVV10": 0.33, "optB88-vdW": 0.11, "RPBE": -0.06, "range": "0.39 eV, 220% of their mean size (0.22 eV without RPBE)"}, "clean": {"rev-vdW-DF2": 0.17, "r²SCAN+rVV10": 0.18, "optB88-vdW": 0.17, "RPBE": 0.16}}, "top_above_the_free_molecule_eV": {"covered": {"rev-vdW-DF2": -4.5, "r²SCAN+rVV10": -4.59, "optB88-vdW": -4.57, "RPBE": -1.81, "range": "2.78 eV, 72% of their mean size (0.09 eV without RPBE)", "signs": "agree"}, "clean": {"rev-vdW-DF2": -5.58, "r²SCAN+rVV10": -5.73, "optB88-vdW": -5.47, "RPBE": -3.43}}, "rise_of_the_top_from_the_clean_face_eV": {"rev-vdW-DF2": 1.07, "r²SCAN+rVV10": 1.14, "optB88-vdW": 0.91, "RPBE": 1.63, "range": "0.72 eV, 61% of their mean size (0.23 eV without RPBE)", "signs": "agree"}, "entrance": "PET-MAD pressed the molecule through the layer onto the slab and lifted it off in several ways, and DFT relaxed only the highest point of the lowest one or two, with the height of its centre held and springs that keep its bonds from stretching far, which can raise it. A point whose layer then moved by over 0.8 Å is passed over, so the easiest way in may be lower. It lay 5.2 Å from the slab, and at -0.36 eV against the free molecule in rev-vdW-DF2. So no clear barrier over the gas was seen, but the potential may hide one further in. The layer moved by up to 0.3 Å in that relaxation, so a point further in may lie higher.", "rates": {"about": "By transition-state theory, at kT/h over the highest in free energy of the top and the two sides, with no tunnelling, diffusion or count of equivalent paths. Where two fragments meet, a constant is per site, and is to be multiplied by both coverages. The adsorbate's atoms vibrate harmonically on a rigid slab, with imaginary modes and those under 50 cm⁻¹ raised to that, which understates the entropy of what is loosely bound. They leave out the layer's own vibrations and the entropy of its arrangements. The products apart have no energy here, so no rise to them is counted.", "°C": [200, 300, 400], "forward": {"rev-vdW-DF2_zero_point_change_to_the_top_eV": -0.03, "rev-vdW-DF2_prefactor_over_the_top_at_300_°C_per_s": "1.2e+13", "log10_rate_constant_per_s": {"rev-vdW-DF2": [11.1, 11.5, 11.7], "r²SCAN+rVV10": [9.8, 10.4, 10.8], "optB88-vdW": [12.1, 12.3, 12.4], "RPBE": [13.0, 13.1, 13.1], "range": [3.2, 2.7, 2.3], "range_without_RPBE": [2.3, 1.9, 1.6]}}, "from_the_gas": {"about": "Of an ideal gas that is trapped at every collision, and then either leaves or takes this step, on 15 sites a nm². It assumes a free way to where the path begins, which may be a ready hole in the layer, so the real chance may be orders of magnitude lower.", "collisions_per_site_and_s_at_10_Pa": [5200.0, 4800.0, 4400.0], "log10_chance_per_collision_if_the_way_in_is_free": {"rev-vdW-DF2": [0.0, 0.0, 0.0], "r²SCAN+rVV10": [0.0, 0.0, 0.0], "optB88-vdW": [0.0, 0.0, 0.0], "RPBE": [0.0, 0.0, 0.0], "range": [0.0, 0.0, 0.0], "range_without_RPBE": [0.0, 0.0, 0.0]}}}, "in_rev-vdW-DF2": {"apart": {"MoCl4*": "Mo to 4 Mo; Cl to 1 Mo (×3); Cl to 2 Mo"}, "along_the_path": {"before": {"eV_against_the_top_on_the_structures_mesh": -0.06, "parting_Mo1–Cl3_Å": 2.53, "bonded": "Mo to 4 Mo; Cl to 2 Mo (×2); Cl to 1 Mo (×2)"}, "top": {"eV_against_the_top_on_the_structures_mesh": 0.0, "parting_Mo1–Cl3_Å": 2.81, "bonded": "Mo to 4 Mo; Cl to 2 Mo (×2); Cl to 1 Mo (×2)"}, "after": {"eV_against_the_top_on_the_structures_mesh": -0.34, "parting_Mo1–Cl3_Å": 3.4, "bonded": "Mo to 4 Mo; Cl to 2 Mo; Cl to 3 Mo; Cl to 1 Mo (×2)"}}, "at_the_top": {"bonds_to_the_slab_Å": {"Mo1–Mo(s)": [2.5, 2.54, 2.88, 3.1], "Cl2–Mo(s)": [2.56, 2.61], "Cl3–Mo(s)": [2.58, 2.59], "Cl4–Mo(s)": [2.55], "Cl5–Mo(s)": [2.59]}, "own_bonds_Å": {"Mo1–Cl2": 2.8, "Mo1–Cl3": 2.81, "Mo1–Cl4": 2.43, "Mo1–Cl5": 2.41}, "bader_charge_e": -1.79, "bader_charges_e": {"Mo1": 0.66, "Cl2": -0.61, "Cl3": -0.61, "Cl4": -0.6, "Cl5": -0.62}, "work_function_eV": {"the_layer_alone": 3.19, "with_it": 3.75}, "wavenumbers_cm-1": "94i 64 90 96 122 125 144 151 165 180 187 198 202 259 305", "to_the_nearest_spectators_Å": ["Cl2–H(l) 2.51", "Cl5–H(l) 2.63", "Cl5–H(l) 2.76"], "structure_Å": "Mo1 0.00 0.00 1.92; Cl2 1.00 2.61 2.14; Cl3 -2.11 -1.85 2.12; Cl4 -1.94 1.37 2.44; Cl5 1.78 -1.48 2.61; Mo(s) 1.11 1.13 -0.01; Mo(s) 1.98 -1.45 0.02; Mo(s) -1.70 1.17 -0.09; Mo(s) -0.73 -1.46 -0.03; Mo(s) 0.26 3.67 -0.07; Mo(s) -3.40 -1.49 -0.09; H(l) 3.30 1.64 1.87; H(l) 2.22 -3.92 3.48; H(l) 4.38 -2.15 1.96"}}, "notes": ["Past the top further bonds part, to give MoCl2* + 2 Cl*, so the path doesn't end at the equation's products.", "Where a top lies below the reactants or the products, the barrier is only the rise to the higher of those."], "doubts": ["Some of these results are doubtful; see the notes after them."], "notes_on_the_results": {"doubts": ["On PET-MAD 7 of 56 starts of MoCl4* broke up, so it may split where it reaches the slab, as most of those starts put it in a ready hole in the layer. Its state is only the lowest that stayed whole.", "In rev-vdW-DF2 4 of 5 starts of MoCl4* on the clean face didn't stay as they were. The lowest of those became MoCl2* + 2 Cl*, 0.98 eV below the given state, which may be short-lived.", "On PET-MAD 63 of 64 starts of MoCl4* on the clean face broke up, so it may split as it lands. Its state is only the lowest that stayed whole."]}, "run_times": ["a search for a fragment's layers with the learned potential PET-MAD (141 atoms): 2,968 s on 16 vCPUs (AMD EPYC).", "anneals by molecular dynamics, and relaxations with a learned potential, and not DFT (92 atoms): 131 s on one shared H100.", "relaxations with a learned potential, and not DFT (92 atoms): 2 s on one shared H100.", "rev-vdW-DF2 relaxation of a slab in our DFT code, 4 runs (92 atoms): 65 to 97 s each on 16 vCPUs (AMD EPYC).", "rev-vdW-DF2 single point on a slab in our DFT code, with a search for lower electronic states, 3 runs (92 to 97 atoms): 41 to 370 s each on 16 vCPUs (AMD EPYC).", "a search for a fragment's poses with the learned potential PET-MAD (69 atoms): 373 s on 16 vCPUs (AMD EPYC).", "a search for a step's saddles with the learned potential PET-MAD, 2 runs (69 to 97 atoms): 458 to 2,412 s each on 16 vCPUs (AMD EPYC, Intel Xeon).", "a search for a fragment's poses among spectators with the learned potential PET-MAD (97 atoms): 747 s on 16 vCPUs (Intel Xeon).", "rev-vdW-DF2 search for a saddle and its ends in our DFT code, with the learned potential PET-MAD choosing the steps (97 atoms): 1,307 s on 16 vCPUs (AMD EPYC).", "r²SCAN+rVV10 single point on a slab in our DFT code, with a search for lower electronic states, 2 runs (92 to 97 atoms): 171 to 237 s each on 16 vCPUs (AMD EPYC, Intel Xeon).", "optB88-vdW single point on a slab in our DFT code, with a search for lower electronic states, 2 runs (92 to 97 atoms): 62 to 120 s each on 16 vCPUs (AMD EPYC, Intel Xeon).", "RPBE single point on a slab in our DFT code, with a search for lower electronic states, 2 runs (92 to 97 atoms): 38 to 174 s each on 16 vCPUs (AMD EPYC, Intel Xeon).", "rev-vdW-DF2 force constants of an adsorbate by finite differences in our DFT code (97 atoms): 865 s on 16 vCPUs (Intel Xeon)."]}